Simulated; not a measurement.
{"formula": "Ca3Th2ZrN6", "space_group": "C2/m", "property": "refractive index and optical absorption", "method": {"name": "r²SCAN by independent particles, moved to HSE06's gap, without excitons, local fields, phonons or spin–orbit coupling", "program": "dft", "known_error": "In our tests on 54 crystals with direct gaps over 1.2 eV, it missed the refractive index measured below the gap by 3% on average, while Abbe numbers were about a quarter too high, and absorption near the edge was often only half the measured."}, "notes": ["The onsets share the error of HSE06's gap. In our tests on 150 semiconductors to which it gave 1 to 4 eV, HSE06 missed the measured gap by 0.3 eV on average, and was up to about 1 eV too narrow in ionic ones.", "Coordinates of k are in the reciprocal axes of the conventional cell.", "The remaining notes are on the crystal's structure and ground state.", "The gap in r²SCAN is typically 20 to 30% too narrow, by our tests.", "With spin–orbit coupling a gap in r²SCAN is usually too narrow, so it needn't be nearer the real one than the gap without."], "caution": "Some of these results are doubtful; see the notes after them.", "structure": {"cell": {"a": 15.474, "b": 3.536, "c": 7.048, "beta": 102.35}, "sites": [["Ca", "2a", 0, 0, 0], ["Ca", "4i", 0.3429, 0, 0.6709], ["Th", "4i", 0.3361, 0, 0.1777], ["Zr", "2c", 0, 0, 0.5], ["N", "4i", 0.1479, 0, 0.5784], ["N", "4i", 0.1695, 0, 0.0678], ["N", "4i", 0.4959, 0, 0.2777]], "relaxed_in": "r²SCAN", "starting_structure": "a calculated one from the Alexandria database"}, "values": {"refractive_index_at_long_wavelengths": 2.61, "electronic_permittivity": 6.79, "refractive_index_at_589_nm": 3.02, "refractive_index_at_589_nm_by_polarisation": {"at 35° from c": 2.75, "along b": 3.06, "at 48° from a": 3.24}, "birefringence_at_long_wavelengths": 0.193, "birefringence_at_589_nm": 0.493, "abbe_number": null, "onset_of_direct_absorption_at_1_per_μm_eV": 2.12, "onset_above_band_gap_eV": 0.17, "onset_of_direct_absorption_at_10_per_μm_eV": 2.54, "direct_absorption_at_589_nm_per_μm": 0, "efficiency_of_an_ideal_solar_cell_0.5_μm_thick_by_direct_absorption_percent": 18.1}, "ground_state": {"method": "r²SCAN", "program": "dft", "energy_above_hull_meV_per_atom": 47, "magnetic_order": "none"}, "notes_on_the_results": {"notes": ["Every transition is moved up by 0.63 eV, which makes the least direct gap 2.11 eV, as in HSE06. The band gap in HSE06 is 1.95 eV, and without phonons nothing is absorbed between the two.", "The transition across r²SCAN's least direct gap, at the zone-boundary point k = (0.5, 0.5, 0), is weak: its Kane energy 2|p|²/m is 0.82 eV, as a mean over polarisations. No transition at that point up to 3.0 eV higher has a mean Kane energy of 1 eV.", "Some polarisation reaches 1 per μm at 2.11 eV, and at 2.24 eV all of them do, a spread of 0.13 eV. The first polarisation lies at 45° from a and the last at 38° from a, 83° apart.", "Up to 9 eV, the mean ε₂, smoothed by 0.1 eV, has a peak of 7.4 at 6.3 eV.", "The mean index rises by 0.2285 from 656 to 486 nm, for an Abbe number of 8.9, which doesn't count, since the crystal absorbs at or near those wavelengths.", "Sunlight (AM1.5G) offers 15.7 mA/cm² above the band gap of 1.95 eV, of which a film 500 nm thick on a mirror, with no reflection at its front, absorbs 11.9 by direct transitions. With only the radiative loss of a perfect absorber with that gap, a film's efficiency would be 18.1%.", "Spin–orbit coupling, which is left out, narrows the least direct gap by 0.25 eV, and may move the onsets by as much. The absorption at 589 nm could then be much stronger."]}, "run_times": {"this_property": ["HSE06 single point with band energies (12 atoms, 96 k-points, bands at 3 k-points): 31 s on 16 vCPUs (Intel Xeon).", "r²SCAN single point with independent-particle optics (12 atoms, 96 k-points, 132 bands, k·p interpolation between the k-points): 54 s on 4 vCPUs (Intel Xeon).", "r²SCAN single point with independent-particle optics (12 atoms, 96 k-points, 1 k-point for the optics, 61 empty bands): 19 s on 4 vCPUs (Intel Xeon).", "Together these used 13 vCPU-minutes."]}}